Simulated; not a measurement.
{"formula": "BaSe2S", "space_group": "P-42_1m", "property": "Pockels effect", "method": {"name": "r²SCAN perturbation theory for χ⁽²⁾, the Raman tensors and the Born charges, and r²SCAN+rVV10 finite displacements for the vibrations at Γ, in a clamped cell at 0 K and at low optical frequency", "program": "The DFT code, with our own scripts for combining those by Veithen, Gonze and Ghosez's formula", "known_error": "In our tests on three crystals whose gaps in r²SCAN are under 1.5 eV, CdSe's r was 0.9 times the measured one, GaAs's 1.4 times, and CuCl's had the wrong sign."}, "notes": ["r is in Voigt's notation, with x, y and z along a, b and c. Symmetry gives the entries that aren't listed, and all change sign in the inverted crystal.", "Each largest value is over all polarisations of the light and directions of the field. The field's sense, which isn't given, is the one that makes r positive, and its parts' signs follow that.", "A field E changes the refractive index n by −n³rE/2.", "A direction in square brackets is a lattice vector's.", "The remaining notes are on the crystal's structure and ground state.", "The gap in r²SCAN+rVV10 is typically 20 to 30% too narrow, by our tests."], "values": {"largest_r_pm_per_V": 0.92, "largest_n3r_pm_per_V": 14.5, "largest_n3r_over_the_permittivity_along_the_field_pm_per_V": 1.12, "of_the_largest_r": {"light_polarised": "at θ = 46° from z and φ = 45° from x", "field": "at θ = 78° from z and φ = 45° from x", "electrons_part_pm_per_V": 0.36, "ions_part_pm_per_V": 0.56, "clamped_permittivity_along_the_field": 13.1, "vibrations_that_give_most": [{"frequency_cm-1": 66, "part_pm_per_V": 0.81, "kinetic_energy": "48% on Se, 40% on Ba and 11% on S"}, {"frequency_cm-1": 124, "part_pm_per_V": -0.18, "kinetic_energy": "54% on Se, 24% on S and 22% on Ba"}, {"frequency_cm-1": 101, "part_pm_per_V": -0.17, "kinetic_energy": "81% on Se and 11% on Ba"}]}, "of_the_largest_n3r_over_the_permittivity": {"light_polarised": "at θ = 51° from z and φ = 45° from x", "field": "along [111]", "refractive_index": 2.514, "r_pm_per_V": 0.9, "electrons_part_pm_per_V": 0.37, "ions_part_pm_per_V": 0.53, "clamped_permittivity_along_the_field": 12.8, "vibrations_that_give_most": [{"frequency_cm-1": 66, "part_pm_per_V": 0.75, "kinetic_energy": "48% on Se, 40% on Ba and 11% on S"}, {"frequency_cm-1": 143, "part_pm_per_V": -0.23, "kinetic_energy": "86% on Se and 13% on S"}]}, "r_pm_per_V": {"r41": 0.9, "r63": 0.36}, "electrons_parts_pm_per_V": {"r41": 0.34, "r63": 0.29}, "ions_parts_pm_per_V": {"r41": 0.56, "r63": 0.07}, "refractive_indices_for_light_polarised": {"across c": 2.593, "along c": 2.41}}, "structure": {"cell": {"a": 7.139, "c": 4.301}, "sites": [["Ba", "2a", 0, 0, 0], ["Se", "4e", 0.1872, 0.6872, 0.4787], ["S", "2c", 0, 0.5, 0.1984]], "relaxed_in": "r²SCAN+rVV10", "starting_structure": "a calculated one from the Open Quantum Materials Database"}, "ground_state": {"method": "r²SCAN+rVV10", "program": "dft", "energy_above_hull_meV_per_atom": 52, "magnetic_order": "none"}, "notes_on_the_results": {"notes": ["The electrons' response keeps r²SCAN's own gap, which is about 1.3 eV on its k-mesh, though a mesh can miss the band edges. The cell is clamped, as above its acoustic resonances, so the part that a piezoelectric strain adds is left out.", "The product n³r is largest for about the same light and field as r."]}, "run_times": {"this_property": ["r²SCAN DFPT Raman tensors and χ⁽²⁾ with their ground state (8 atoms, 96 k-points, 324-point k-mesh for the density and further k-points of its own for the field's response): 2.8 min on 16 vCPUs (AMD EPYC).", "r²SCAN+rVV10 finite-difference Γ-point phonons with their ground state (8 atoms, 90 k-points): 35 s on 16 vCPUs (AMD EPYC).", "r²SCAN DFPT permittivity and Born charges with their ground state (8 atoms, 90 k-points, further k-points of its own for the field's response): 25 s on 16 vCPUs (AMD EPYC).", "Together these used 61 vCPU-minutes."]}}